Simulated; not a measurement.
{"formula": "Sr2Ni3PtGe4", "space_group": "P-4m2", "property": "plasma frequency and Fermi velocity", "method": {"name": "r²SCAN", "program": "The DFT code and BoltzTraP2 26.3.1", "known_error": "In our tests on 28 metals, its plasma frequencies missed the measured ones by 13% in the median and were mostly too high, most of all in the magnets Fe and FeSn, at 1.7 and 2.6 times the measured."}, "notes": ["BoltzTraP2 interpolated the bands from 720 irreducible k-points. The sums over the Fermi surface are at 300 K, without spin–orbit coupling. The plasma frequency is Drude's, unscreened. All electrons are taken to have one mean free path λ, which isn't calculated. Correlations that make electrons heavier are left out."], "values": {"plasma_frequency_eV": 4.6, "rms_fermi_velocity_1e5_m_per_s": 5.3, "resistivity_times_mean_free_path_1e-16_ohm_m2": 12.7, "lowest_plasma_frequency_eV": 3.15, "highest_plasma_frequency_eV": 5.17, "resistivity_times_mean_free_path_along_best_axis_1e-16_ohm_m2": 9.65, "resistivity_times_mean_free_path_along_worst_axis_1e-16_ohm_m2": 35.1}, "structure": {"cell": {"a": 4.217, "c": 9.997}, "sites": [["Sr", "2g", 0, 0.5, 0.2551], ["Ni", "1a", 0, 0, 0], ["Ni", "2g", 0, 0.5, 0.6198], ["Pt", "1b", 0.5, 0.5, 0], ["Ge", "1c", 0.5, 0.5, 0.5], ["Ge", "1d", 0, 0, 0.5], ["Ge", "2g", 0, 0.5, 0.868]], "relaxed_in": "r²SCAN", "starting_structure": "a calculated one from the Alexandria database"}, "ground_state": {"method": "r²SCAN", "program": "dft", "energy_above_hull_meV_per_atom": 49, "magnetic_order": "none"}, "notes_on_the_results": {"notes": ["The plasma frequency is 5.17 eV in the ab plane and 3.15 along c, with a root mean square of 4.60. On their own k-mesh, these sums have 0.51 states per eV and atom at the Fermi level.", "The resistivity times λ is 9.65 × 10⁻¹⁶ Ω m² in the ab plane and 35.1 along c, with a harmonic mean of 12.7."]}, "run_times": {"this_property": ["r²SCAN single point with band energies (10 atoms, 256 k-points, bands at 50 k-points): 26 s on 4 vCPUs (AMD EPYC).", "r²SCAN single point with band energies, 6 runs (10 atoms, 256 k-points): from 16 s (bands at 126 k-points) to 34 s (bands at 320 k-points) on 16 vCPUs (AMD EPYC), summing to 2.8 min.", "BoltzTraP2, band interpolation and Boltzmann transport, 4 runs (10 atoms, 8 bands): from 6 s (50 irreducible k-points) to 12 s (720 irreducible k-points) on 4 vCPUs (AMD EPYC), summing to 35 s.", "Together these used 49 vCPU-minutes."]}}